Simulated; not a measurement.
{"formula": "Ca3MgAu6Ge4", "space_group": "Imm2", "property": "relaxed structure and formation energy", "method": {"name": "r²SCAN", "program": "our DFT code", "known_error": "On alloys and other crystals with few anions or none in our tests, it missed measured formation enthalpies by 0.05 eV per atom and volumes by 1.5% on average. Its competing phases and elements may have used any of our builds. Put on one zero, their energies agreed within 0.13 meV per atom in nine of ten, but about one magnetic run in fifty ended in another state."}, "notes": ["A learned potential took the relaxation's first steps, and DFT finished it. No distortion of lower symmetry was looked for, except any that an order of spins or orbitals brings, so the crystal may be unstable against one.", "The values with spin–orbit coupling rest on a further run, with no atom moved. All the others leave it out. In our tests on six compounds, our DFT code and VASP differed by 0.01 eV per atom on average in the coupling's effect on the formation energy.", "The hull is built from a list of measured and predicted phases of these elements, in the same method. Most of those were relaxed by a learned potential and then loosely by DFT, which in a few left the potential's cell as it was.", "In our tests the cohesive energies of 22 transition metals missed by 0.4 eV per atom on average, and a compound carries its elements' errors in proportion.", "The states at the Fermi level are averaged over about 0.1 eV.", "A label such as Ca1 counts that element's sites, in the structure's order.", "The formation energy is relative to fcc Ca, hcp Mg, fcc Au and diamond Ge.", "Our list of phases has no other structure of this formula, so none was compared."], "values": {"formation_energy_eV_per_atom": -0.598, "energy_above_hull_meV_per_atom": 25, "cohesive_energy_eV_per_atom": 3.74, "band_gap_eV": 0.0, "states_at_fermi_level_per_eV_per_atom": 0.22, "unenhanced_sommerfeld_coefficient_mJ_per_K2_per_mol_of_atoms": 0.52, "density_g_per_cm3": 9.59, "volume_Å3_per_atom": 20.0, "magnetic_order": "none", "formation_energy_with_spin_orbit_eV_per_atom": -0.612, "band_gap_with_spin_orbit_eV": 0.0, "states_at_fermi_level_with_spin_orbit_per_eV_per_atom": 0.22, "dimensions_of_bonding": 3, "is_polar": true, "nearest_neighbours_Å": {"Au–Ge": 2.58, "Ge–Ge": 2.59, "Mg–Au": 2.67, "Au–Au": 2.82, "Ca–Au": 3.0}, "neighbours": {"Ca1": "6 Au (2 at 3.00 and 4 at 3.26 Å) and 6 Ge (2 at 3.19 and 4 at 3.48 Å)", "Ca2": "9 Au at 3.09 to 3.56 Å, 6 Ge at 3.12 to 3.31 Å and 1 Mg at 3.24 Å", "Mg": "5 Au (2 at 2.67, 2 at 2.69 and 1 at 3.16 Å), 4 Ge at 2.98 Å and 2 Ca at 3.24 Å", "Au1": "2 Ge at 2.67 Å, 2 Mg at 2.67 Å, 4 Au (2 at 2.82 and 2 at 2.96 Å) and 4 Ca at 3.55 Å", "Au2": "6 Au (2 at 2.82 and 4 at 2.89 Å), 2 Ge at 2.92 Å, 2 Ca at 3.09 Å and 1 Mg at 3.16 Å", "Au3": "2 Ge at 2.58 Å (121° apart), 5 Au at 2.89 to 3.32 Å and 4 Ca (1 at 3.00, 2 at 3.30 and 1 at 3.38 Å)", "Au4": "3 Ge (1 at 2.60 and 2 at 2.63 Å), 1 Mg at 2.69 Å, 1 Au at 3.13 Å and 5 Ca (2 at 3.17, 2 at 3.26 and 1 at 3.56 Å)", "Ge1": "1 Ge at 2.59 Å, 3 Au (2 at 2.63 and 1 at 2.67 Å), 2 Mg at 2.98 Å and 4 Ca (1 at 3.19, 2 at 3.20 and 1 at 3.24 Å)", "Ge2": "4 Au (2 at 2.58, 1 at 2.60 and 1 at 2.92 Å), 1 Ge at 2.59 Å and 5 Ca (2 at 3.12, 1 at 3.31 and 2 at 3.48 Å)"}, "shortest_distances_of_other_pairs_Å": {"Ca–Ca": 3.93}, "lowest_mixture_of_other_formulas": [{"formula": "CaAuGe", "space_group": "Pnma", "share_of_atoms": 0.643, "formation_energy_eV_per_atom": -0.788, "structure_is_from": "the Materials Project"}, {"formula": "MgAu3", "space_group": "Cmcm", "share_of_atoms": 0.286, "formation_energy_eV_per_atom": -0.408, "structure_is_from": "the Materials Project"}, {"formula": "Ge", "share_of_atoms": 0.071}], "energy_above_that_mixture_meV_per_atom": 25}, "structure": {"cell": {"a": 4.49, "b": 13.343, "c": 9.347}, "sites": [["Ca", "2a", 0, 0, 0], ["Ca", "4d", 0, 0.2947, -0.0016], ["Mg", "2b", 0, 0.5, 0.1834], ["Au", "2a", 0, 0, 0.5283], ["Au", "2b", 0, 0.5, 0.8456], ["Au", "4d", 0, 0.1246, 0.2668], ["Au", "4d", 0, 0.3476, 0.3719], ["Ge", "4d", 0, 0.1438, 0.7267], ["Ge", "4d", 0, 0.3298, 0.6484]], "relaxed_in": "r²SCAN", "before_relaxation": {"source": "a calculated one, made by putting other elements into a structure from the Materials Project or the Crystallography Open Database and relaxing it with the learned potential PET-OMat", "space_group": "Imm2", "cell": {"a": 4.564, "b": 13.322, "c": 9.441}, "sites": [["Ca", "2a", 0, 0, 0], ["Ca", "4d", 0, 0.2922, 0.0001], ["Mg", "2b", 0, 0.5, 0.1817], ["Au", "2a", 0, 0, 0.5266], ["Au", "2b", 0, 0.5, 0.8463], ["Au", "4d", 0, 0.1268, 0.2686], ["Au", "4d", 0, 0.3493, 0.3737], ["Ge", "4d", 0, 0.1445, 0.7279], ["Ge", "4d", 0, 0.3323, 0.6501]]}}, "notes_on_the_results": {"notes": ["No lower state came from starting with parallel spins."]}, "run_times": {"relaxation_and_ground_state": ["The learned potential PET-MAD, first guess at the structure, which DFT may not use (14 atoms): 11 s on 4 vCPUs (Intel Xeon).", "Our DFT code, r²SCAN single point, 2 runs (14 atoms): 15 s (135 k-points, light settings) and 22 s (45 k-points, spin-polarised) on 4 vCPUs (AMD EPYC).", "Our DFT code, r²SCAN single point, 3 runs (14 atoms): from 9 s (135 k-points, spin-polarised, light settings) to 20 s (324 k-points) on 16 vCPUs, summing to 46 s.", "Our DFT code, r²SCAN relaxation (14 atoms, 135 k-points, 6 steps): 39 s on 16 vCPUs (Intel Xeon).", "Our DFT code, r²SCAN single point with band energies (14 atoms, 189 k-points, bands at 135 k-points): 18 s on 16 vCPUs (AMD EPYC).", "Our DFT code, r²SCAN single point with density of states (14 atoms, 81 k-points, 648-point k-mesh for the density of states): 24 s on 16 vCPUs (AMD EPYC).", "Our DFT code, r²SCAN+SOC single point with density of states (14 atoms, 81 k-points, 648-point k-mesh for the density of states): 2.0 min on 16 vCPUs (Intel Xeon).", "Together these used 69 vCPU-minutes."]}}